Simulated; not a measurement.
{"formula": "RhPd8Pt2", "space_group": "C2/m", "property": "electric field gradients and quadrupole couplings", "method": {"name": "r²SCAN", "program": "dft", "known_error": "In our tests on 74 crystals, none a known magnet or with a U, 83 quadrupole couplings lay typically 10% from the measured ones, but small ones can be far off, and in four salts with nearly degenerate d orbitals Fe's Mössbauer splittings were mostly 1.6 to 3 times too large."}, "notes": ["Spin–orbit coupling is left out, which can move the gradients at and beside Pt. In our tests it moved some heavy elements' by next to nothing, and Bi's in Bi₂Se₃ by over half.", "The gradients are those of the magnetic state, whose order, uneven filling of the orbitals or slight distortion can give a site a gradient or an asymmetry that the structure's symmetry forbids.", "The remaining notes are on the crystal's structure and ground state.", "The magnetic orders were compared without spin–orbit coupling, which is strong on Rh, and can change which is lowest.", "r²SCAN can give a metal moments that are too large, or that the real one lacks, and can choose the wrong order."], "caution": "Some of these results are doubtful; see the notes after them.", "structure": {"cell": {"a": 14.114, "b": 3.904, "c": 6.183, "beta": 105.11}, "sites": [["Rh", "2a", 0, 0, 0], ["Pd", "4i", 0.0899, 0, 0.4507], ["Pd", "4i", 0.1812, 0, 0.9085], ["Pd", "4i", 0.365, 0, 0.8208], ["Pd", "4i", 0.4547, 0, 0.27], ["Pt", "4i", 0.2735, 0, 0.3662]], "relaxed_in": "r²SCAN", "starting_structure": "a calculated one from the Alexandria database"}, "values": {"sites": null}, "ground_state": {"method": "r²SCAN", "program": "dft", "energy_above_hull_meV_per_atom": 26, "magnetic_order": "ferromagnetic"}, "notes_on_the_results": {"notes": ["The gradients are for atoms at rest. Vzz is the tensor's principal value of largest size, in 10²¹ V/m², and η its asymmetry. A site's number counts its element's sites in the structure's order. None is given as a value, since a gradient at Pt didn't settle.", "The gradient at Pt didn't settle, since its Vzz of about +0.42 changes by 0.13 on a coarser mesh of k-points.", "Vzz at other sites: Rh +0.57, Pd1 +1.18, Pd2 +0.95, Pd3 −1.10, Pd4 −0.60.", "At another element's site that isn't called unsure, a coarser mesh of k-points may change the gradient by up to a quarter, or by 0.04 × 10²¹ V/m² where it is small."]}, "run_times": {"this_property": ["r²SCAN single point with electric field gradients, 2 runs (11 atoms, spin-polarised, 800 eV cutoff): 1.7 min (600 k-points) and 4.4 min (1,280 k-points) on 16 vCPUs (AMD EPYC)."]}}